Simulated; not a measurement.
{"formula": "TiV5Ga2", "space_group": "P-4m2", "property": "magnetic ground state among collinear orders", "method": {"name": "r²SCAN", "program": "dft", "known_error": "On metals of V to Ni other than oxides and halides in our tests, it told rightly whether a magnet has a net moment or is an antiferromagnet in 82 of 96, made strong magnets' net moments 14% too large on average, and gave moments to 13 of 22 that have no magnetic order. Its competing phases and elements may have used any of our builds. Put on one zero, their energies agreed within 0.13 meV per atom in nine of ten, but about one magnetic run in fifty ended in another state."}, "notes": ["The moments are spins alone, and a site's is that within a sphere whose radius is about 0.4 of its atom's shortest bond.", "A label such as V1 counts that element's sites, in the structure's order.", "Moments that are too large can reverse the polarisation's sign, as they do in iron.", "In our tests r²SCAN made most magnetic metals' net moments too large, a few by over half. A weak moment can be several times too large, and even a large one may not be real."], "caution": "Some of these results are doubtful; see the notes after them.", "structure": {"cell": {"a": 4.861, "c": 4.882}, "sites": [["Ti", "1a", 0, 0, 0], ["V", "1d", 0, 0, 0.5], ["V", "4k", 0.2482, 0.5, 0.2535], ["Ga", "2g", 0, 0.5, 0.7478]], "relaxed_in": "r²SCAN", "starting_structure": "a calculated one from the Open Quantum Materials Database"}, "values": {"magnetic_order": "ferrimagnetic", "kind_of_order_is_decided_in_this_method": false, "net_moment_μB_per_formula_unit": 1.5, "magnetisation_T": 0.15, "site_moments_μB": {"Ti": -0.06, "V1": 1.09, "V2": [1.41, -1.33]}, "spin_polarisation_at_fermi_level_percent": -13, "list_of_orders": [{"order": "the ground state's order (spins opposed in all of the V2–V2 pairs at 2.41 Å, all at 2.45 Å and half at 2.96 Å)", "energy_meV_per_magnetic_atom": -36}, {"order": "spins opposed in all of the V2–V2 pairs at 2.41 Å, none at 2.45 Å and all at 2.96 Å", "energy_meV_per_magnetic_atom": -29}, {"order": "parallel spins (0.3 μB on Ti and 0.4 to 0.7 μB on V)", "energy_meV_per_magnetic_atom": 0}, {"order": "spins opposed in all of the V2–V2 pairs at 2.41 Å, none at 2.45 Å and none at 2.96 Å (0.8 to 1.1 μB on V)", "energy_meV_per_magnetic_atom": 9.8}]}, "ground_state": {"method": "r²SCAN", "program": "dft", "energy_above_hull_meV_per_atom": 44}, "notes_on_the_results": {"notes": ["By their coarse meshes of k-points, the list's energies can be several meV off.", "The polarisation is averaged over about 0.1 eV, and is negative since it favours the minority spin.", "The magnetic order is undecided, since most of the net moment is that of V spins, alone or in chains or layers, on which the other spins' couplings largely cancel, and no order was obtained that differs only in that these alternate. The values are for the one that ends lowest. Spins are opposed in all of the V2–V2 pairs at 2.41 Å and in all at 2.45 Å.", "This is the lowest state found from 36 collinear starts. The list's distances and energies, per V, are from rougher runs with fewer k-points, on one structure close to the final one. With the two compared states relaxed and with the full k-points, this state lies 35 meV per V below parallel spins. The list leaves out further states, from +16.7 up.", "In its magnetic order, a distortion strains the crystal by up to 0.8% and shifts atoms by up to 0.05 Å, which is averaged out in the structure that is given."]}}